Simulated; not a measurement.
{"formula": "Nb2S", "space_group": "C2/m", "property": "plasma frequency and Fermi velocity", "method": {"name": "r²SCAN", "program": "The DFT code and BoltzTraP2 26.3.1", "known_error": "In our tests on 28 metals, its plasma frequencies missed the measured ones by 13% in the median and were mostly too high, most of all in the magnets Fe and FeSn, at 1.7 and 2.6 times the measured."}, "notes": ["BoltzTraP2 interpolated the bands from 1990 irreducible k-points. The sums over the Fermi surface are at 300 K, without spin–orbit coupling. The plasma frequency is Drude's, unscreened. All electrons are taken to have one mean free path λ, which isn't calculated. Correlations that make electrons heavier are left out."], "structure": {"cell": {"a": 13.764, "b": 3.367, "c": 9.159, "beta": 93.18}, "sites": [["Nb", "4i", 0.081, 0, 0.3892], ["Nb", "4i", 0.2113, 0, 0.1193], ["Nb", "4i", 0.2593, 0, 0.6232], ["Nb", "4i", 0.4111, 0, 0.3442], ["S", "4i", 0.1504, 0, 0.8568], ["S", "4i", 0.4224, 0, 0.8121]], "relaxed_in": "r²SCAN", "starting_structure": "a calculated one from the Alexandria database"}, "values": {"plasma_frequency_eV": 2.63, "rms_fermi_velocity_1e5_m_per_s": 2.92, "resistivity_times_mean_free_path_1e-16_ohm_m2": 22.5, "lowest_plasma_frequency_eV": 2.44, "highest_plasma_frequency_eV": 2.78, "resistivity_times_mean_free_path_along_best_axis_1e-16_ohm_m2": 20.6, "resistivity_times_mean_free_path_along_worst_axis_1e-16_ohm_m2": 24.8}, "ground_state": {"method": "r²SCAN", "program": "dft", "energy_above_hull_meV_per_atom": 16, "magnetic_order": "none"}, "notes_on_the_results": {"notes": ["The plasma frequency is 2.78 eV at 5° from the normal to the bc plane, 2.67 along b and 2.44 at 5° from c, with a root mean square of 2.63. On their own k-mesh, these sums have 0.55 states per eV and atom at the Fermi level.", "The resistivity times λ is 20.6 × 10⁻¹⁶ Ω m² at 7° from [101], 22.4 along b and 24.8 at 24° from c, with a harmonic mean of 22.5."]}, "run_times": {"this_property": ["r²SCAN single point with band energies, 8 runs (12 atoms, 240 k-points): from 11 s (bands at 111 k-points) to 26 s (bands at 995 k-points) on 16 vCPUs (AMD EPYC), summing to 2.6 min.", "BoltzTraP2, band interpolation and Boltzmann transport, 4 runs (12 atoms, 7 bands): from 2 s (111 irreducible k-points) to 12 s (1,990 irreducible k-points) on 4 vCPUs (AMD EPYC), summing to 19 s.", "Together these used 43 vCPU-minutes."]}}